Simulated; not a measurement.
{"formula": "V2RuRh3", "space_group": "P2/m", "property": "electric field gradients and quadrupole couplings", "method": {"name": "r²SCAN", "program": "dft", "known_error": "In our tests on 74 crystals, none a known magnet or with a U, 83 quadrupole couplings lay typically 10% from the measured ones, but small ones can be far off, and in four salts with nearly degenerate d orbitals Fe's Mössbauer splittings were mostly 1.6 to 3 times too large."}, "notes": ["The gradients are for atoms at rest. Vzz is the tensor's principal value of largest size. A coupling is the size of eQVzz/h, for the isotope's tabulated quadrupole moment Q (Stone, IAEA, INDC(NDS)-0833, 2021). A site's number counts its element's sites in the structure's order.", "The gradients are those of the magnetic state, whose order, uneven filling of the orbitals or slight distortion can give a site a gradient or an asymmetry that the structure's symmetry forbids. Where it makes a site's atoms differ, the largest is given. An NQR line leaves out the hyperfine field of that order, which would split it."], "caution": "Some of these results are doubtful; see the notes after them.", "values": {"sites": {"V": {"Vzz_1e21_V_per_m2": 1.36, "asymmetry": 0.38, "Vzz_axis": "along a", "isotope": "51V", "quadrupole_coupling_size_MHz": 1.71, "highest_NQR_line_MHz": 0.361}, "Ru": {"Vzz_1e21_V_per_m2": -3.16, "asymmetry": 0.54, "isotope": "101Ru", "quadrupole_coupling_size_MHz": 35.1, "highest_NQR_line_MHz": 10.0}, "Rh1": {"Vzz_1e21_V_per_m2": 1.09, "asymmetry": 0.9}, "Rh2": {"Vzz_1e21_V_per_m2": 1.83, "asymmetry": 0.49}}}, "structure": {"cell": {"a": 4.649, "b": 2.692, "c": 6.616, "beta": 102.56}, "sites": [["V", "2m", 0.223, 0, 0.6682], ["Ru", "1a", 0, 0, 0], ["Rh", "1e", 0.5, 0.5, 0], ["Rh", "2n", 0.2685, 0.5, 0.3387]], "relaxed_in": "r²SCAN", "starting_structure": "a calculated one from the Alexandria database"}, "ground_state": {"method": "r²SCAN", "program": "dft", "energy_above_hull_meV_per_atom": 68, "magnetic_order": "antiferromagnetic"}, "notes_on_the_results": {"notes": ["By Löwdin's projections, V's d orbitals hold 3.84 electrons, and dxy + dx²−y² − (dxz + dyz)/2 − dz² is +0.11, with z along the axis of Vzz. These counts move charge from anions to cations, so they compare only between sites with like neighbours, and to about 0.03 electron. A positive imbalance makes Vzz more positive, but uneven p orbitals, which aren't counted, often outweigh it.", "At Ru, Rh1 and Rh2, a coarser mesh of k-points may change the gradient by up to a quarter, or by 0.04 × 10²¹ V/m² where it is small.", "Where the asymmetry is near 1, Vzz's sign and axis say little.", "The remaining notes are on the crystal's structure and ground state.", "Only some starts reach its moments, and DFT often gives such a metal moments that the real one lacks, so this one's may not be real."]}, "run_times": {"this_property": ["r²SCAN single point with electric field gradients, 2 runs (12 atoms, spin-polarised): 53 s (576 k-points) and 77 s (1,152 k-points) on 16 vCPUs (AMD EPYC).", "r²SCAN single point (12 atoms, 576 k-points, spin-polarised): 65 s on 16 vCPUs (AMD EPYC).", "Together these used 52 vCPU-minutes."]}}